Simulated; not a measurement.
{"formula": "La2CuInSe4", "space_group": "Cmcm", "property": "electric field gradients and quadrupole couplings", "method": {"name": "r²SCAN+rVV10", "program": "dft", "known_error": "In our tests on 74 crystals, 83 quadrupole couplings of various elements lay typically 10% from the measured ones, and within 25% four times in five, though small ones can be far off."}, "notes": ["The gradients are for atoms at rest. Vzz is the tensor's principal value of largest size. A coupling is the size of eQVzz/h, for the isotope's tabulated quadrupole moment Q (Stone, IAEA, INDC(NDS)-0833, 2021). A site's number counts its element's sites in the structure's order.", "Spin–orbit coupling is left out, which can move the gradients at and beside In. In our tests it moved some heavy elements' by next to nothing, and Bi's in Bi₂Se₃ by over half.", "The remaining notes are on the crystal's structure and ground state.", "r²SCAN+rVV10 puts Cu's and Ag's filled d levels too high, so such a compound's gap is typically 0.6 to 1.1 eV too narrow, and can close."], "caution": "Some of these results are doubtful; see the notes after them.", "structure": {"cell": {"a": 4.247, "b": 14.494, "c": 14.606}, "sites": [["La", "8f", 0, 0.3649, 0.0628], ["Cu", "4c", 0, 0.8403, 0.25], ["In", "4c", 0, 0.107, 0.25], ["Se", "4a", 0, 0, 0], ["Se", "4c", 0, 0.4354, 0.25], ["Se", "8f", 0, 0.2668, 0.6197]], "relaxed_in": "r²SCAN+rVV10", "starting_structure": "a calculated one from the Open Quantum Materials Database"}, "values": {"sites": {"La": {"Vzz_1e21_V_per_m2": 0.77, "asymmetry": 0.51, "isotope": "139La", "quadrupole_coupling_size_MHz": 3.83, "highest_NQR_line_MHz": 0.799}, "Cu": {"Vzz_1e21_V_per_m2": 1.5, "asymmetry": 0.91, "Vzz_axis": "along c", "isotope": "63Cu", "quadrupole_coupling_size_MHz": 7.99, "highest_NQR_line_MHz": 4.51}, "In": {"Vzz_1e21_V_per_m2": 2.81, "asymmetry": 0.31, "isotope": "115In", "quadrupole_coupling_size_MHz": 52.4, "highest_NQR_line_MHz": 8.67}, "Se1": {"Vzz_1e21_V_per_m2": -1.21, "asymmetry": 0.47}, "Se2": {"Vzz_1e21_V_per_m2": -14.3, "asymmetry": 0.85}, "Se3": {"Vzz_1e21_V_per_m2": 6.0, "asymmetry": 0.83}}}, "ground_state": {"method": "r²SCAN+rVV10", "program": "dft", "energy_above_hull_meV_per_atom": 115, "magnetic_order": "none"}, "notes_on_the_results": {"notes": ["By Löwdin's projections, Cu's d orbitals hold 9.79 electrons, and dxy + dx²−y² − (dxz + dyz)/2 − dz² is +0.03, with z along the axis of Vzz. These counts move charge from anions to cations, so they compare only between sites with like neighbours, and to about 0.03 electron. A positive imbalance makes Vzz more positive, but uneven p orbitals, which aren't counted, often outweigh it.", "Where the asymmetry is near 1, Vzz's sign and axis say little."]}, "run_times": {"this_property": ["r²SCAN+rVV10 single point with electric field gradients (16 atoms, 96 k-points): 15 s on 16 vCPUs (AMD EPYC).", "r²SCAN+rVV10 single point (16 atoms, 96 k-points): 27 s on 16 vCPUs (AMD EPYC).", "Together these used 11 vCPU-minutes."]}}